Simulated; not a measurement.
{"formula": "Cs3CaHg2Cl9", "space_group": "P-3m1", "property": "relaxed structure and formation energy", "method": {"name": "r²SCAN+rVV10", "program": "dft"}, "notes": ["A learned potential took the relaxation's first steps, and DFT finished it. No distortion of lower symmetry was looked for, except any that an order of spins or orbitals brings, so the crystal may be unstable against one.", "The values with spin–orbit coupling rest on a further run, with no atom moved. All the others leave it out.", "The hull is built from a list of measured and predicted phases of these elements, in the same method. Most of those were relaxed by a learned potential and then loosely by DFT, which in a few left the potential's cell as it was.", "A label such as Cs1 counts that element's sites, in the structure's order.", "The formation energy is relative to bcc Cs, fcc Ca, solid Hg and Cl₂ molecules.", "Our list of phases has no other structure of this formula, so none was compared.", "The gap of a halide in r²SCAN+rVV10 is typically 25 to 35% too narrow, by our tests."], "structure": {"cell": {"a": 7.51, "c": 9.2}, "sites": [["Cs", "1a", 0, 0, 0], ["Cs", "2d", "1/3", "2/3", 0.33], ["Ca", "1b", 0, 0, 0.5], ["Hg", "2d", "1/3", "2/3", 0.8353], ["Cl", "3e", 0.5, 0, 0], ["Cl", "6i", 0.168, 0.832, 0.6683]], "relaxed_in": "r²SCAN+rVV10", "before_relaxation": {"source": "a calculated one from the Alexandria database", "space_group": "P-3m1", "cell": {"a": 7.667, "c": 9.39}, "sites": [["Cs", "1a", 0, 0, 0], ["Cs", "2d", "1/3", "2/3", 0.3298], ["Ca", "1b", 0, 0, 0.5], ["Hg", "2d", "1/3", "2/3", 0.8347], ["Cl", "3e", 0.5, 0, 0], ["Cl", "6i", 0.1677, 0.8323, 0.6677]]}}, "values": {"formation_energy_eV_per_atom": -1.888, "energy_above_hull_meV_per_atom": 11, "cohesive_energy_eV_per_atom": 3.08, "band_gap_eV": 1.73, "gap_is_direct": false, "least_direct_gap_eV": 1.76, "density_g_per_cm3": 4.28, "volume_Å3_per_atom": 29.95, "magnetic_order": "none", "formation_energy_with_spin_orbit_eV_per_atom": -1.883, "band_gap_with_spin_orbit_eV": 1.68, "least_direct_gap_with_spin_orbit_eV": 1.7, "dimensions_of_bonding": 3, "is_polar": false, "nearest_neighbours_Å": {"Hg–Cl": 2.64, "Ca–Cl": 2.68, "Cs–Cl": 3.73}, "neighbours": {"Cs1": "12 Cl at 3.75 Å [CsCl₁₂ cuboctahedron]", "Cs2": "12 Cl (3 at 3.73, 6 at 3.75 and 3 at 3.78 Å) [CsCl₁₂ cuboctahedron]", "Ca": "6 Cl at 2.68 Å [CaCl₆ octahedron]", "Hg": "6 Cl (3 at 2.64 and 3 at 2.65 Å) [HgCl₆ octahedron]", "Cl1": "2 Hg at 2.65 Å (180° apart) and 4 Cs (2 at 3.73 and 2 at 3.75 Å)", "Cl2": "1 Hg at 2.64 Å, 1 Ca at 2.68 Å and 4 Cs (3 at 3.75 and 1 at 3.78 Å)"}, "lowest_mixture_of_other_formulas": [{"formula": "CsHgCl3", "space_group": "P3_2", "share_of_atoms": 0.667, "formation_energy_eV_per_atom": -1.502, "structure_is_from": "the Materials Project"}, {"formula": "CsCaCl3", "space_group": "Pm-3m", "share_of_atoms": 0.333, "formation_energy_eV_per_atom": -2.691, "structure_is_from": "the Materials Project"}], "energy_above_that_mixture_meV_per_atom": 11}, "notes_on_the_results": {"notes": ["Through its 6 Cl, Ca shares corners with 6 Hg. Through its 6 Cl, Hg shares corners with 3 Ca and 3 Hg (Hg–Cl–Hg 180°). That count leaves out Cs.", "No moments survive from a start with parallel spins.", "The band gap is indirect, from K to Γ. The least direct gap lies at Γ."], "on_the_method": {"known_error": "On compounds with a large volume per atom in our tests, it missed measured formation enthalpies by 0.06 eV per atom and volumes by 1.7% on average. Its competing phases and elements may have used any of our builds. Put on one zero, their energies agreed within 0.13 meV per atom in nine of ten, but about one magnetic run in fifty ended in another state."}}, "run_times": {"relaxation_and_ground_state": ["The learned potential PET-MAD, first guess at the structure, which DFT may not use (15 atoms): 6 s on 4 vCPUs (AMD EPYC).", "r²SCAN+rVV10 single point, 3 runs (15 atoms): from 11 s (18 k-points) to 22 s (100 k-points) on 4 vCPUs (Intel Xeon), summing to 55 s.", "r²SCAN+rVV10 relaxation (15 atoms, 18 k-points, 5 steps): 25 s on 4 vCPUs (Intel Xeon).", "r²SCAN+rVV10 single point with band energies (15 atoms, 18 k-points, bands at 25 k-points): 7 s on 16 vCPUs (Intel Xeon).", "r²SCAN+rVV10 single point with band energies (15 atoms, 18 k-points, bands at 11 k-points): 15 s on 4 vCPUs (Intel Xeon).", "r²SCAN+rVV10+SOC single point with band energies (15 atoms, 18 k-points, bands at 7 k-points): 16 s on 16 vCPUs (Intel Xeon).", "Together these used 13 vCPU-minutes."]}}